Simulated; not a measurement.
{"formula": "Y2Sn3Sb", "space_group": "I4_1/amd", "property": "optical response and colour of a metal", "method": {"name": "r²SCAN", "program": "dft", "known_error": "In our tests on 21 metals, its reflectance near 633 nm missed the measured one by 4 percentage points in the median, but by 19 to 28 in copper, TiN and AuAl₂, and in an earlier test by 38 in VN."}, "notes": ["The spectrum is that of independent particles, without local fields or spin–orbit coupling. The free electrons' damping isn't calculated, but taken as 0.1 eV. The transitions between bands are smeared by 0.1 eV, and their lifetimes, which would smooth peaks and dips, are left out.", "A reflectance is a flat surface's at normal incidence, and the colour is that of its mirror reflection in daylight. They and ε are means over polarisations. The film is free-standing and has that mean ε, and the sunlight is AM1.5G. The sphere is far smaller than the wavelength, and a value for a range is a mean over photon energy. The dip is the lowest clear local minimum from 390 to 750 nm, and its place is only rough.", "The lowest plasmon is taken as the first energy at which ε₁ rises through zero with an ε₂ under 2, or under 5 if that zero is sharp. The strongest peak of energy loss can lie far higher. Over 8 eV ε₁ often grazes zero, so the plasmon can be many eV wide, and another zero could have counted. Its energy hasn't been tested against measurement.", "The remaining notes are on the crystal's structure and ground state.", "r²SCAN puts grey tin, the reference for Sn, about 0.1 eV per atom too far below white tin, the metal (against the real difference in Mehl et al., arXiv:2010.07168). So a metal's formation energy can be about 0.1 eV too high for each Sn atom, as our fit to measured intermetallics also finds, with a wide scatter. That changes its energy above the hull only where elemental Sn is a competing phase."], "structure": {"origin_choice": 2, "cell": {"a": 4.353, "c": 33.82}, "sites": [["Y", "8e", 0, 0.25, 0.1973], ["Sn", "4a", 0, 0.75, 0.125], ["Sn", "8e", 0, 0.25, 0.0286], ["Sb", "4b", 0, 0.25, 0.375]], "relaxed_in": "r²SCAN", "starting_structure": "a calculated one, made by putting other elements into a structure from the Materials Project or the Crystallography Open Database and relaxing it with the learned potential PET-OMat"}, "values": {"unscreened_plasma_energy_of_free_electrons_eV": 3.54, "least_unscreened_plasma_energy_over_polarisations_eV": 2.6, "polarisation_of_plasmon_and_onset": "across c", "lowest_plasmon_eV": 14.29, "interband_onset_eV": null, "reflectance_percent": {"450 nm": 47, "550 nm": 51, "633 nm": 57, "650 nm": 58}, "permittivity_at_633_nm": {"ε1": -2.6, "ε2": 17}, "dip_in_reflectance": {"wavelength_nm": 440, "reflectance_percent": 47}, "interband_ε2": {"0.5 eV": 86, "0.75 eV": 51, "1 eV": 35, "1.25 eV": 31, "1.5 eV": 24, "2 eV": 17, "3 eV": 15, "5 eV": 8.7}, "plasmonic_quality_−ε1/ε2_at_633_nm": 0.15, "colour_CIELAB": {"L*": 77, "a*": 2, "b*": 5, "C*": 5}, "sunlight_absorbed_by_an_opaque_piece_percent": 40, "daylight_through_a_10_nm_film_percent": 27, "width_of_hyperbolic_range_eV": 0.0, "absorption_of_a_small_sphere_in_water_um2_per_um3": {"400 to 700 nm": 16, "700 to 1350 nm": 4.7}, "mean_interband_ε2_from_800_to_2500_nm": 42}, "ground_state": {"method": "r²SCAN", "program": "dft", "energy_above_hull_meV_per_atom": 72, "magnetic_order": "none"}, "notes_on_the_results": {"notes": ["The free electrons' plasma energy is 3.54 eV (3.9 across c and 2.6 along c). The plasmon is given for light polarised across c, where the crystal conducts best. That polarisation's ε₁ first rises through zero at 2.66 eV, but with an ε₂ of 13 that is too damped to count as a plasmon. The lowest zero that is sharp, or has little loss, is the plasmon at 14.29 eV.", "For light polarised across c, the ε₂ of the transitions between bands is already over 1 at 0.3 eV, the lowest energy that is looked at, so no onset is given. A clear window, in which it stays under 1 just above the plasmon, is looked for only where the plasmon lies under 5 eV.", "At 633 nm, by axis, ε is −6.7 + 15i across c and 5.5 + 21i along c. Depending on the polarisation, it reflects 60% across c and 51% along c, a contrast of 8 points by the unrounded values.", "The absorption of a small sphere of it in water has no strong, clear peak between 0.5 and 5 eV, but rises to 60 μm² per μm³ by 5 eV. The sphere's plasmon needs ε₁ near −3.5 and a small ε₂.", "From 0.86 eV to 2.65 eV, ε₁ is negative for one polarisation and positive for another, and that is the widest of several such stretches. But to count as hyperbolic it has to be larger in size than ε₂ in both, and no such range is 0.05 eV wide. Within that stretch it comes nearest at 1.19 eV, where ε is −19 + 38i across c and 13 + 25i along c."]}, "run_times": {"this_property": ["r²SCAN single point with independent-particle optics (12 atoms, 200 k-points, 188 bands, k·p interpolation between the k-points): 2.6 min on 4 vCPUs (AMD EPYC)."]}}